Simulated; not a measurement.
{"material": "amorphous SiO₂/largely crystalline HfO₂ with an oxide layer of 50% Sc and 50% Zr", "family": "dipole layers between amorphous silica and largely crystalline hafnia", "design": {"dopant": "Sc", "codopant": "Zr", "share": 50}, "added_cations_1e14_per_cm2": {"Sc": 3.63, "Zr": 3.63}, "method": "Learned potentials made this structure. NEP89 quenched the two films, and PET-MAD relaxed them, and then, with every mass set to 25 u, melted the middle of the stack at 5000 K, held it at 3200 K for 4.5 ps, cooled it to 1400 K in 9 ps and then to 100 K, and relaxed it. r²SCAN at 500 eV (PAW, Γ point, dipole correction) then relaxed it for up to 12 steps, towards 0.12 eV/Å. Atoms tagged 0 stayed where the potentials put them, and those tagged 2 moved as one body. The undoped stacks' and crystalline oxides' values were calculated beforehand in the DFT code, with the same PAW files. A threshold shift is the vacuum step of a blank, which is the same stack with a layer of HfO₂, less this stack's.", "check_against_measurements": "This method missed its check: for six elements, differences between mean shifts were 0.32 V off, where 0.25 was allowed and predicting no change gives 0.44. That supports a large change's direction, and not its size. The other quantities are unchecked. Measured with Sc alone, in other stacks: −0.05 V for a whole film of its oxide, with fixed charge taken out (Adachi et al., ECS Transactions 11(4), 157, 2007). No measured shift was compared for Zr.", "limits": "There is no silicon channel, gate metal or fixed charge, and the layer was put at the interface by hand. The potentials have no explicit long-range electrostatics. PET-MAD's energies favour large dipoles more than r²SCAN's do, so it probably exaggerates differences between layers. The slab's free faces can set its gap. The melt's height is fixed by an assumed volume for each oxide, which the added thickness mostly repeats.", "note": "This is one small glass. Its step scatters from glass to glass by 0.6 to 1.2 V, depending on the layer, so only the mean of many is a prediction. A state's shares are as the DFT code divides it among the atoms, and another division would give other shares.", "zero_of_the_shifts": "The blank only adds HfO₂ to HfO₂, which should shift nothing, yet its vacuum step lies 0.26 ± 0.05 V from that of the stack with no layer, for an unknown cause. So the zero of these shifts is unsure by about that much, and those from the blank were mostly more negative than the measured ones. This layer's mean shift is negative from the blank and positive from the stack with no layer, so the calculation doesn't show which way it moves a threshold.", "threshold_shift_of_all_cells_V": {"mean": -0.01, "standard_error": 0.059, "cells": 127, "mean_from_the_stack_with_no_layer": 0.251}, "r2SCAN": {"vacuum_step_hafnia_less_silica_eV": -1.143, "slab_gap_eV": 4.15, "highest_filled_state_shares": {"O": 0.94, "Si": 0.0, "Hf": 0.06, "Zr": 0.0, "Sc": 0.0}, "lowest_empty_state_shares": {"O": 0.4, "Si": 0.0, "Hf": 0.49, "Zr": 0.1, "Sc": 0.01}, "threshold_shift_V": -0.134, "largest_force_left_eV_per_angstrom": 0.091, "dopants": {"Sc": {"effective_coordination_number": 4.83, "oxygen_bond_angstrom": 2.083, "share_of_its_oxygens_on_Si": 0.33, "share_of_its_oxygens_on_Hf": 0.5}, "Zr": {"effective_coordination_number": 4.66, "oxygen_bond_angstrom": 2.044, "share_of_its_oxygens_on_Si": 0.24, "share_of_its_oxygens_on_Hf": 0.65}}, "Si_O_Si_bridges": 43, "oxygens_on_one_Si": 10, "O_O_bonds": 0}, "structure_from_the_learned_potentials": {"cell_angstrom": [10.5, 10.5, 29.0], "elements": "O O O O O O Si O Si Si Si O O O O O Si Si Si O O O O O O Si Si Si O O O Si O O O O Si O O O O Si O O O O Si Si O O Si Si O O Si O O O O O Si Si Si Si O O O Si O O O Si O O Hf O O Hf Hf Hf O O O Hf O O O O Hf O O O Hf O O Hf O O O O Hf O Hf O O Hf O O O O O O Hf Hf Hf O Hf Hf O O O Hf Hf O Hf O O O Hf O Hf O O O O O O O O Hf Hf O O Hf O O O O O O O O Zr Sc Sc O O Zr Sc Zr Zr Sc O O O O", "tags": "0100011001001011101011011001110111101000011011110111000011000001101010102222111211211221221221212221112212222111221111111222111212112121212222111111111111111111111111", "positions_angstrom": [[2.609, 7.785, 8.372], [7.203, 5.144, 11.974], [5.663, 5.964, 8.589], [4.306, 8.141, 6.424], [8.296, 1.01, 6.261], [7.181, 7.829, 12.2], [8.233, 1.142, 12.034], [8.242, 5.737, 7.584], [5.286, 4.387, 8.523], [10.314, 5.342, 11.945], [10.488, 8.053, 6.538], [6.395, 3.799, 7.514], [4.346, 3.097, 12.02], [2.153, 3.563, 5.804], [5.59, 3.722, 9.931], [0.925, 9.725, 9.801], [2.981, 3.942, 11.644], [8.825, 5.439, 6.098], [1.266, 8.208, 9.223], [3.838, 4.085, 7.861], [4.909, 1.204, 10.295], [3.326, 5.559, 11.656], [0.274, 1.742, 6.094], [6.955, 2.216, 11.679], [2.814, 8.014, 12.694], [6.728, 1.001, 6.591], [0.624, 3.317, 6.338], [4.195, 8.293, 13.528], [7.651, 6.899, 9.867], [9.195, 0.585, 10.837], [6.477, 1.127, 8.219], [5.748, 0.196, 9.355], [1.856, 3.481, 12.693], [6.624, 9.808, 10.408], [1.166, 0.451, 13.733], [6.797, 8.0, 7.608], [0.934, 3.498, 9.548], [1.538, 8.068, 6.02], [9.853, 0.628, 8.288], [2.889, 5.972, 6.349], [6.051, 10.086, 6.167], [2.251, 6.758, 11.853], [0.71, 1.944, 9.969], [4.785, 4.361, 5.444], [5.115, 9.285, 12.609], [2.454, 3.738, 10.092], [5.472, 2.547, 11.002], [10.437, 0.543, 9.767], [9.567, 6.902, 5.8], [0.028, 4.46, 10.563], [6.592, 9.293, 11.962], [7.772, 6.537, 11.426], [9.976, 4.324, 5.768], [4.895, 9.647, 8.489], [7.15, 6.618, 8.401], [6.222, 2.207, 5.607], [1.961, 2.586, 15.492], [1.5, 7.285, 10.523], [7.487, 4.775, 5.335], [0.604, 3.731, 7.893], [3.409, 4.463, 6.327], [5.507, 8.925, 7.17], [6.265, 3.812, 5.893], [5.534, 2.62, 15.904], [1.067, 6.066, 12.704], [0.049, 7.833, 8.19], [9.044, 2.02, 13.101], [2.859, 7.511, 6.789], [9.377, 6.605, 11.618], [9.984, 9.557, 6.189], [7.536, 10.361, 12.756], [9.77, 0.587, 6.682], [8.852, 3.649, 21.651], [1.859, 8.9, 21.658], [7.102, 10.314, 22.136], [3.602, 1.254, 23.665], [3.832, 2.34, 19.9], [5.171, 9.638, 16.262], [2.189, 3.435, 19.494], [5.354, 2.401, 23.239], [3.823, 4.948, 19.857], [6.879, 7.747, 19.328], [3.607, 8.945, 23.616], [8.423, 8.89, 16.062], [7.473, 5.38, 14.89], [1.855, 6.178, 21.848], [7.105, 6.504, 23.66], [5.306, 0.01, 18.137], [7.104, 5.063, 22.135], [1.854, 3.65, 21.654], [8.888, 4.686, 17.915], [5.357, 3.647, 21.652], [3.603, 10.313, 22.14], [0.624, 5.487, 16.043], [8.854, 8.898, 21.654], [5.61, 6.004, 15.514], [0.105, 6.504, 23.663], [5.352, 0.926, 21.851], [7.104, 1.255, 23.661], [6.096, 2.647, 17.47], [0.084, 5.902, 18.076], [8.792, 1.982, 17.901], [8.853, 2.401, 23.236], [3.605, 3.696, 23.61], [5.606, 5.696, 17.66], [1.856, 7.649, 23.24], [1.854, 0.928, 21.85], [0.103, 1.256, 23.663], [3.606, 6.502, 23.661], [7.01, 2.283, 19.787], [1.928, 10.112, 16.707], [3.622, 7.624, 19.923], [0.104, 10.315, 22.139], [3.604, 5.063, 22.134], [8.751, 8.722, 19.636], [8.86, 7.013, 16.842], [5.302, 3.462, 19.357], [3.603, 6.443, 18.299], [7.159, 4.798, 19.913], [1.953, 5.01, 18.098], [4.558, 1.275, 15.859], [5.355, 7.65, 23.236], [1.854, 2.401, 23.238], [0.103, 8.946, 23.614], [5.184, 8.954, 19.515], [3.471, 10.14, 19.983], [4.49, 8.257, 17.649], [8.854, 0.925, 21.848], [1.93, 8.951, 19.59], [5.352, 8.898, 21.652], [7.14, 0.822, 18.38], [7.095, 10.125, 20.045], [5.355, 6.175, 21.846], [3.743, 9.124, 14.854], [7.102, 8.947, 23.611], [9.714, 0.01, 15.578], [7.104, 3.698, 23.612], [7.065, 0.12, 16.194], [0.101, 3.697, 23.61], [0.104, 5.065, 22.136], [8.855, 7.65, 23.239], [8.855, 6.177, 21.849], [0.135, 4.444, 19.844], [8.732, 3.467, 19.462], [6.503, 8.105, 15.796], [1.382, 1.967, 18.474], [3.514, 3.336, 17.578], [9.973, 8.081, 14.81], [9.644, 4.621, 13.243], [9.888, 3.059, 15.296], [9.493, 6.96, 19.369], [6.906, 2.554, 14.967], [2.508, 4.483, 16.125], [7.457, 6.132, 18.347], [0.616, 2.401, 13.788], [4.809, 4.012, 15.374], [3.537, 6.17, 16.182], [2.624, 1.48, 16.995], [9.528, 6.055, 15.024], [1.009, 9.579, 14.997], [8.677, 1.756, 15.862], [7.743, 3.902, 13.425], [0.106, 9.739, 19.987], [8.571, 9.68, 17.919], [4.909, 6.902, 13.896], [1.582, 7.46, 18.288]]}, "structure_after_r2SCAN": {"cell_angstrom": [10.5, 10.5, 29.0], "elements": "O O O O O O Si O Si Si Si O O O O O Si Si Si O O O O O O Si Si Si O O O Si O O O O Si O O O O Si O O O O Si Si O O Si Si O O Si O O O O O Si Si Si Si O O O Si O O O Si O O Hf O O Hf Hf Hf O O O Hf O O O O Hf O O O Hf O O Hf O O O O Hf O Hf O O Hf O O O O O O Hf Hf Hf O Hf Hf O O O Hf Hf O Hf O O O Hf O Hf O O O O O O O O Hf Hf O O Hf O O O O O O O O Zr Sc Sc O O Zr Sc Zr Zr Sc O O O O", "tags": "0100011001001011101011011001110111101000011011110111000011000001101010102222111211211221221221212221112212222111221111111222111212112121212222111111111111111111111111", "positions_angstrom": [[2.609, 7.785, 8.372], [7.225, 5.127, 11.942], [5.663, 5.964, 8.589], [4.306, 8.141, 6.424], [8.296, 1.01, 6.261], [7.323, 7.838, 12.176], [8.224, 1.097, 12.03], [8.242, 5.737, 7.584], [5.286, 4.387, 8.523], [10.371, 5.279, 11.856], [10.488, 8.053, 6.538], [6.395, 3.799, 7.514], [4.406, 3.129, 11.999], [2.153, 3.563, 5.804], [5.613, 3.69, 9.902], [0.936, 9.735, 9.779], [3.053, 3.968, 11.575], [8.825, 5.439, 6.098], [1.269, 8.216, 9.223], [3.838, 4.085, 7.861], [4.981, 1.156, 10.343], [3.351, 5.599, 11.586], [0.274, 1.742, 6.094], [7.026, 2.238, 11.639], [2.78, 7.962, 12.835], [6.728, 1.001, 6.591], [0.624, 3.317, 6.338], [4.329, 8.216, 13.379], [7.669, 6.894, 9.857], [9.22, 0.58, 10.846], [6.477, 1.127, 8.219], [5.783, 0.176, 9.342], [1.913, 3.54, 12.597], [6.757, 9.763, 10.269], [1.199, 0.5, 13.378], [6.797, 8.0, 7.608], [1.005, 3.474, 9.507], [1.538, 8.068, 6.02], [9.853, 0.628, 8.288], [2.889, 5.972, 6.349], [6.051, 10.086, 6.167], [2.252, 6.762, 11.867], [0.742, 1.936, 9.958], [4.785, 4.361, 5.444], [5.069, 9.064, 12.196], [2.534, 3.702, 10.033], [5.523, 2.536, 10.997], [10.448, 0.546, 9.763], [9.567, 6.902, 5.8], [0.113, 4.483, 10.45], [6.624, 9.223, 11.804], [7.822, 6.506, 11.408], [9.976, 4.324, 5.768], [4.895, 9.647, 8.489], [7.15, 6.618, 8.401], [6.222, 2.207, 5.607], [2.075, 2.57, 15.266], [1.519, 7.344, 10.556], [7.487, 4.775, 5.335], [0.604, 3.731, 7.893], [3.409, 4.463, 6.327], [5.507, 8.925, 7.17], [6.265, 3.812, 5.893], [5.676, 2.57, 15.847], [1.075, 6.025, 12.678], [0.049, 7.833, 8.19], [9.036, 1.876, 13.166], [2.859, 7.511, 6.789], [9.424, 6.537, 11.576], [9.984, 9.557, 6.189], [7.412, 10.352, 12.679], [9.77, 0.587, 6.682], [9.231, 3.502, 21.492], [2.238, 8.753, 21.499], [7.482, 10.167, 21.978], [3.982, 1.107, 23.507], [4.179, 2.204, 19.739], [5.454, 9.577, 16.142], [2.538, 3.253, 19.287], [5.733, 2.254, 23.08], [4.184, 4.794, 19.679], [7.236, 7.653, 19.13], [3.987, 8.798, 23.458], [8.668, 8.777, 15.888], [7.658, 5.318, 14.784], [2.235, 6.031, 21.69], [7.484, 6.358, 23.502], [5.68, -0.104, 18.034], [7.483, 4.917, 21.976], [2.234, 3.504, 21.495], [9.237, 4.584, 17.743], [5.736, 3.5, 21.494], [3.983, 10.166, 21.981], [0.917, 5.428, 15.903], [9.233, 8.751, 21.496], [5.82, 6.015, 15.379], [0.485, 6.358, 23.504], [5.732, 0.78, 21.692], [7.484, 1.108, 23.502], [6.318, 2.584, 17.375], [0.438, 5.79, 17.934], [9.061, 1.898, 17.666], [9.232, 2.255, 23.078], [3.985, 3.549, 23.452], [5.903, 5.672, 17.483], [2.236, 7.502, 23.082], [2.234, 0.781, 21.691], [0.483, 1.109, 23.505], [3.985, 6.356, 23.503], [7.398, 2.141, 19.658], [2.036, 10.03, 16.229], [4.0, 7.487, 19.794], [0.484, 10.168, 21.98], [3.984, 4.917, 21.976], [9.135, 8.627, 19.462], [9.134, 6.914, 16.672], [5.679, 3.313, 19.3], [3.922, 6.328, 18.163], [7.525, 4.673, 19.745], [2.294, 4.901, 17.95], [4.746, 1.189, 15.786], [5.734, 7.503, 23.078], [2.234, 2.254, 23.08], [0.483, 8.799, 23.456], [5.556, 8.826, 19.363], [3.845, 10.011, 19.848], [4.727, 8.212, 17.51], [9.233, 0.778, 21.69], [2.314, 8.824, 19.461], [5.732, 8.752, 21.493], [7.496, 0.699, 18.236], [7.497, 10.0, 19.897], [5.734, 6.029, 21.688], [4.162, 9.171, 14.654], [7.481, 8.8, 23.452], [9.85, -0.083, 15.268], [7.484, 3.551, 23.454], [7.323, 0.026, 16.051], [0.481, 3.55, 23.451], [0.483, 4.918, 21.977], [9.234, 7.503, 23.081], [9.234, 6.03, 21.69], [0.49, 4.3, 19.67], [9.093, 3.346, 19.262], [6.74, 8.006, 15.645], [1.68, 1.762, 18.33], [3.676, 3.135, 17.335], [10.116, 7.96, 14.575], [9.732, 4.43, 13.067], [9.982, 3.094, 15.193], [9.804, 6.84, 19.193], [7.009, 2.488, 14.861], [2.791, 4.407, 15.948], [7.792, 6.022, 18.174], [0.677, 2.439, 13.647], [4.974, 3.952, 15.259], [3.788, 6.131, 16.049], [2.73, 1.362, 16.678], [9.76, 5.925, 14.93], [1.085, 9.533, 14.556], [8.824, 1.673, 15.607], [7.8, 3.858, 13.364], [0.481, 9.616, 19.834], [8.923, 9.574, 17.733], [5.046, 6.826, 13.722], [1.917, 7.343, 18.179]]}, "run_times": ["melt and quench of 2 cells with the learned potential PET-MAD, 64 runs (166 atoms): 2,042 to 5,586 s each on 4 vCPUs (AMD EPYC, Intel Xeon).", "r²SCAN relaxation, 128 runs (166 atoms): 121 to 901 s each on 16 vCPUs (AMD EPYC, Intel Xeon).", "HSE06 single point, 4 runs (166 atoms): 577 to 1,641 s each on 16 vCPUs (AMD EPYC, Intel Xeon)."]}